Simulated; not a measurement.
{"step": "H2* → 2 H*", "covered_by": "(MeCp)*, 4 in the cell, or 2.5 a nm²", "abbreviations": {"MeCp": "methylcyclopentadienyl, C6H7"}, "face": "Ir(111)", "about": "Part of a network of reactions for the thermal atomic layer deposition of Ir on itself. The slab was cut from the crystal at rev-vdW-DF2's lattice (a = 3.859 Å), and is 11.1 Å thick, with its lowest 67% of atoms held. In rev-vdW-DF2's tests of this slab with Cl, CO and an adatom, a finer k-mesh than the energies' moved an energy of adsorption by up to 0.02 eV (1.0%), a wider cell (where the site was the same) by 0.05 eV (2.3%), and more held layers by 0.06 eV (2.9%), where the percentages are of those energies' mean size.", "method": "Plane-wave PAW DFT in our DFT code. rev-vdW-DF2 made the structures and vibrations, from starts that learned potentials proposed, and r²SCAN+rVV10, optB88-vdW and RPBE are single points on those structures. optB88-vdW is close kin to rev-vdW-DF2, so their agreement shows little. RPBE has no dispersion, so it binds large fragments too weakly, to the slab and to each other. A star marks what is adsorbed. Energies are electronic, with no zero-point energy unless they say so. PET-MAD ran with D3 dispersion. The slab is Ir150, with its lowest 100 atoms held, in a cell of 1.61 nm² by 27.5 Å, with a dipole correction. Its k-mesh is 2×2 shifted for structures and 3×3 shifted for energies, which are extrapolated from a Gaussian smearing of 0.2 eV. Each energy had a search for lower electronic states. rev-vdW-DF2's also tested for a magnet, and the other methods have spin only where it found one. In a bond or a structure the slab's atoms are marked (s) and the layer's (l), and z is from the slab's highest atom under the layer alone. Atoms count as bonded within 1.22 times the sum of their covalent radii plus 0.1 Å, and hollows of different stacking aren't told apart. Wavenumbers are with the slab held still, so by the reduced mass the stretch of a bond to one of its atoms is too low, by up to about half where that atom is much the lighter. The layer is held still too, so the stretch of a heavy atom's bond to one of its light atoms can be several times too low. The layer's copies are spectators, and whatever the equation names is added to them. Every structure has that same count, which stay whole on the slab but are arranged anew, and its energy is taken against the layer alone, as its own search arranged it, which needn't be the lowest way. What is added can squeeze the spectators into the rest of a small cell, which can cost more than on a wide face at this coverage. Only a metal atom that is added, bare or in a complex, may bond to spectators, and not if one of its ligands is their like. Any other bond to one counts as another species, and so as another step. Whether such a layer would form, or last at a process's temperature, isn't tested here. Each reactant and product is at its lowest found, in a cell of its own with the whole layer. But H2* was sought by landing the free molecule, so a lower form may lie behind a barrier. A path may pass through such a form, and the values still count from the given one.", "the_layer_alone_in_rev-vdW-DF2": {"copies_by_their_bonds": {"C to 1 Ir (×5)": 4}}, "search": "The learned potential PET-MAD began 18 scans and 40 guesses with the bonds half made, tried tops in 80 further arrangements of the spectators, and refined the lowest. DFT tried 3 of its lowest paths, and a lower one may exist. Moves between sites, of the spectators too, are taken to be faster than the step.", "known_errors": ["Against 15 barriers of small molecules on Ru, Rh, Ir and NiAl, derived from measurements (three are those of functionals that match molecular beams, one of them RPBE), the mean absolute error was 0.41 eV (46% of the mean size) in rev-vdW-DF2, 0.50 (55%) in r²SCAN+rVV10, 0.35 (39%) in optB88-vdW and 0.16 (18%) in RPBE. On average rev-vdW-DF2 put the 7 from the gas 0.56 eV (77%) too low, the 5 splittings on the surface 0.29 eV (31%) too low and the 3 recombinations 0.28 eV (22%) too high. In rev-vdW-DF2, 29 differences between them of over 0.2 eV (0.87 on average) were 58% off, and 86% had the right sign. So rev-vdW-DF2 missed our pass mark (0.2 eV and 25%, with differences under 50% off and 85% right in sign). RPBE met it. Trends between faces are barely tested. No measured case had a halogen, a precursor or a large ligand, or was on Mo or a silicide.", "That check is of clean faces. Among spectators only two values were checked, water's binding among O on Ru and CO's barrier to burning among O on Rh (with 0.44 of a layer, against the measured 0.5), and the mean absolute error was 0.18 eV (20% of the mean size) in rev-vdW-DF2, 0.33 (37%) in r²SCAN+rVV10, 0.18 (21%) in optB88-vdW and 0.27 (30%) in RPBE. These are too few for a pass.", "A lower arrangement may exist. A fragment that is no step's reactant has seldom had such a start.", "Of 161 random states and tops on covered faces, a search twice as long from another seed found one lower by over 0.1 eV for 29 (18%), by 1.12 eV at most, and only a higher one for 25. It found one for 1 of the 2 that had none.", "In 14 random cases with no spin in the narrower cells, VASP's r²SCAN+rVV10 gave the saddles' heights over their two ends within 0.008 eV of this program's on average (1.0% of their mean size), and 0.04 eV at worst."], "outcome": "The top is a saddle that was converged on DFT's forces, with a negative curvature along its mode. DFT relaxations from its two sides gave the structures before and after it. Those could stop at 0.05 eV/Å, so either may be a shelf and no true minimum. The saddle's mode hardly changes the reacting H–H distance, so it's mainly another motion, such as a turn, a slide or an approach to the slab.", "top_above_the_reactants_eV": {"covered": {"rev-vdW-DF2": 0.35, "r²SCAN+rVV10": 0.26, "optB88-vdW": 0.41, "RPBE": 0.61, "range": "0.35 eV, 86% of their mean size (0.15 eV without RPBE)"}, "clean": {"rev-vdW-DF2": 0.06, "r²SCAN+rVV10": 0.0, "optB88-vdW": 0.07, "RPBE": 0.16}}, "top_above_the_free_molecule_eV": {"covered": {"rev-vdW-DF2": 0.28, "r²SCAN+rVV10": 0.19, "optB88-vdW": 0.32, "RPBE": 0.64, "range": "0.45 eV, 126% of their mean size (0.13 eV without RPBE)", "signs": "agree"}, "clean": {"rev-vdW-DF2": 0.01, "r²SCAN+rVV10": -0.06, "optB88-vdW": 0.01, "RPBE": 0.18}}, "top_above_the_products_eV": {"covered": {"rev-vdW-DF2": 1.15, "r²SCAN+rVV10": 1.34, "optB88-vdW": 1.11, "RPBE": 1.05, "range": "0.29 eV, 25% of their mean size (0.23 eV without RPBE)"}, "clean": {"rev-vdW-DF2": 1.01, "r²SCAN+rVV10": 1.19, "optB88-vdW": 0.95, "RPBE": 0.93}}, "reaction_energy_eV": {"covered": {"rev-vdW-DF2": -0.81, "r²SCAN+rVV10": -1.08, "optB88-vdW": -0.69, "RPBE": -0.44, "range": "0.64 eV, 85% of their mean size (0.39 eV without RPBE)", "signs": "agree"}, "clean": {"rev-vdW-DF2": -0.96, "r²SCAN+rVV10": -1.18, "optB88-vdW": -0.88, "RPBE": -0.77}}, "rise_of_the_top_from_the_clean_face_eV": {"rev-vdW-DF2": 0.27, "r²SCAN+rVV10": 0.25, "optB88-vdW": 0.31, "RPBE": 0.46, "range": "0.21 eV, 65% of their mean size (0.06 eV without RPBE)", "signs": "agree"}, "rates": {"about": "By transition-state theory, at kT/h over the highest in free energy of the top and the two sides, with no tunnelling, diffusion or count of equivalent paths. Where two fragments meet, a constant is per site, and is to be multiplied by both coverages. The adsorbate's atoms vibrate harmonically on a rigid slab, with imaginary modes and those under 50 cm⁻¹ raised to that, which understates the entropy of what is loosely bound. They leave out the layer's own vibrations and the entropy of its arrangements.", "°C": [200, 300, 400], "forward": {"rev-vdW-DF2_zero_point_change_to_the_top_eV": 0.03, "rev-vdW-DF2_prefactor_over_the_top_at_300_°C_per_s": "1.0e+11", "log10_rate_constant_per_s": {"rev-vdW-DF2": [7.1, 7.7, 8.2], "r²SCAN+rVV10": [8.1, 8.5, 8.8], "optB88-vdW": [6.4, 7.2, 7.7], "RPBE": [4.3, 5.4, 6.2], "range": [3.8, 3.1, 2.6], "range_without_RPBE": [1.7, 1.3, 1.1]}}, "backward": {"rev-vdW-DF2_zero_point_change_to_the_top_eV": -0.06, "rev-vdW-DF2_prefactor_over_the_top_at_300_°C_per_s": "2.7e+13", "log10_rate_constant_per_s": {"rev-vdW-DF2": [1.7, 3.8, 5.4], "r²SCAN+rVV10": [-0.3, 2.2, 4.0], "optB88-vdW": [2.2, 4.3, 5.7], "RPBE": [2.8, 4.7, 6.1], "range": [3.1, 2.5, 2.1], "range_without_RPBE": [2.5, 2.1, 1.7]}}, "from_the_gas": {"about": "Of an ideal gas that is trapped at every collision, and then either leaves or takes this step, on 15 sites a nm². It assumes a free way to where the path begins, which may be a ready hole in the layer, so the real chance may be orders of magnitude lower.", "collisions_per_site_and_s_at_10_Pa": [57000.0, 52000.0, 48000.0], "log10_chance_per_collision_if_the_way_in_is_free": {"rev-vdW-DF2": [-4.7, -4.0, -3.6], "r²SCAN+rVV10": [-3.8, -3.3, -3.0], "optB88-vdW": [-5.1, -4.4, -3.9], "RPBE": [-8.6, -7.3, -6.3], "range": [4.8, 4.0, 3.3], "range_without_RPBE": [1.3, 1.1, 0.9]}}}, "in_rev-vdW-DF2": {"apart": {"H2*": "it lies clear of the slab", "H*": "H to 1 Ir"}, "along_the_path": {"before": {"eV_against_the_top_on_the_structures_mesh": -0.23, "parting_H1–H2_Å": 0.76, "bonded": "it lies clear of the slab"}, "top": {"eV_against_the_top_on_the_structures_mesh": 0.0, "parting_H1–H2_Å": 0.78, "bonded": "no bond to the slab"}, "after": {"eV_against_the_top_on_the_structures_mesh": -0.75, "parting_H1–H2_Å": 2.09, "bonded": "H to 3 Ir; H to 1 Ir"}}, "at_the_top": {"bonds_to_the_slab_Å": "none, and the nearest contact is 2.15 Å", "own_bonds_Å": {"H1–H2": 0.78}, "bader_charge_e": -0.01, "bader_charges_e": {"H1": -0.01, "H2": 0.0}, "work_function_eV": {"the_layer_alone": 3.66, "with_it": 3.69}, "wavenumbers_cm-1": "451i 279 347 450 468 3782", "to_the_nearest_spectators_Å": ["H1–H(l) 2.12", "H1–H(l) 2.22", "H2–H(l) 2.99"], "structure_Å": "H1 0.00 0.00 2.10; H2 -0.73 -0.15 1.85; H(l) 1.87 -0.71 2.81; H(l) -0.07 2.20 2.33; H(l) -3.50 -1.14 2.36"}}, "notes": ["Some of the clean face's values are from a cell of another width.", "On the clean face, the saddle's mode hardly changes the reacting H–H distance, so it's mainly another motion, such as a turn, a slide or an approach to the slab."], "doubts": ["Some of these results are doubtful; see the notes after them."], "notes_on_the_results": {"doubts": ["The clean face's top has a second imaginary mode, of 129i cm⁻¹, so a lower structure may lie near."]}, "run_times": ["a search for a fragment's layers with the learned potential PET-MAD (241 atoms): 2,875 s on 16 vCPUs (AMD EPYC).", "anneals by molecular dynamics, and relaxations with a learned potential, and not DFT (202 atoms): 125 s on one shared H100.", "relaxations with a learned potential, and not DFT (202 atoms): 2 s on one shared H100.", "rev-vdW-DF2 relaxation of a slab in our DFT code, 5 runs (202 atoms): 242 to 301 s each on 16 vCPUs (AMD EPYC).", "rev-vdW-DF2 single point on a slab in our DFT code, with a search for lower electronic states, 3 runs (202 to 204 atoms): 959 to 1,069 s each on 32 vCPUs (Intel Xeon).", "a search for a fragment's poses with the learned potential PET-MAD (152 atoms): 260 s on 16 vCPUs (AMD EPYC).", "a search for a step's saddles with the learned potential PET-MAD, 2 runs (152 to 204 atoms): 2,385 to 4,071 s each on 16 vCPUs (AMD EPYC).", "a search for a fragment's poses among spectators with the learned potential PET-MAD (204 atoms): 685 s on 16 vCPUs (AMD EPYC).", "rev-vdW-DF2 search for a saddle and its ends in our DFT code, with the learned potential PET-MAD choosing the steps (204 atoms): 4,284 s on 16 vCPUs (AMD EPYC).", "r²SCAN+rVV10 single point on a slab in our DFT code, with a search for lower electronic states, 2 runs (202 to 204 atoms): 503 to 1,252 s each on 32 vCPUs (Intel Xeon).", "optB88-vdW single point on a slab in our DFT code, with a search for lower electronic states, 2 runs (202 to 204 atoms): 480 to 641 s each on 32 vCPUs (Intel Xeon).", "RPBE single point on a slab in our DFT code, with a search for lower electronic states, 2 runs (202 to 204 atoms): 394 to 433 s each on 32 vCPUs (Intel Xeon).", "rev-vdW-DF2 single point on a slab in our DFT code, with a search for lower electronic states (202 atoms): 123 s on 16 vCPUs (AMD EPYC).", "rev-vdW-DF2 force constants of an adsorbate by finite differences in our DFT code (204 atoms): 521 s on 16 vCPUs (AMD EPYC)."]}